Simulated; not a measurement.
{"formula": "CaAuZn2Al", "space_group": "Imm2", "property": "relaxed structure and formation energy", "method": {"name": "r²SCAN", "program": "our DFT code", "known_error": "On alloys and other crystals with few anions or none in our tests, it missed measured formation enthalpies by 0.05 eV per atom and volumes by 1.5% on average. Its competing phases and elements may have used any of our builds. Put on one zero, their energies agreed within 0.13 meV per atom in nine of ten, but about one magnetic run in fifty ended in another state."}, "notes": ["A learned potential took the relaxation's first steps, and DFT finished it. No distortion of lower symmetry was looked for, except any that an order of spins or orbitals brings, so the crystal may be unstable against one.", "The values with spin–orbit coupling rest on a further run, with no atom moved. All the others leave it out. In our tests on six compounds, our DFT code and VASP differed by 0.01 eV per atom on average in the coupling's effect on the formation energy.", "The hull is built from a list of measured and predicted phases of these elements, in the same method. Most of those were relaxed by a learned potential and then loosely by DFT, which in a few left the potential's cell as it was.", "In our tests the cohesive energies of 22 transition metals missed by 0.4 eV per atom on average, and a compound carries its elements' errors in proportion.", "The states at the Fermi level are averaged over about 0.1 eV.", "A label such as Zn1 counts that element's sites, in the structure's order.", "The formation energy is relative to fcc Ca, fcc Au, hcp Zn and fcc Al.", "Our list of phases has no other structure of this formula, so none was compared."], "values": {"formation_energy_eV_per_atom": -0.459, "energy_above_hull_meV_per_atom": 48, "cohesive_energy_eV_per_atom": 2.87, "band_gap_eV": 0.0, "states_at_fermi_level_per_eV_per_atom": 0.45, "unenhanced_sommerfeld_coefficient_mJ_per_K2_per_mol_of_atoms": 1.07, "density_g_per_cm3": 6.76, "volume_Å3_per_atom": 19.4, "magnetic_order": "none", "formation_energy_with_spin_orbit_eV_per_atom": -0.47, "band_gap_with_spin_orbit_eV": 0.0, "states_at_fermi_level_with_spin_orbit_per_eV_per_atom": 0.45, "dimensions_of_bonding": 3, "is_polar": true, "nearest_neighbours_Å": {"Zn–Zn": 2.53, "Au–Zn": 2.56, "Au–Al": 2.58, "Ca–Au": 3.2}, "neighbours": {"Ca": "4 Au at 3.20 Å, 8 Zn (4 at 3.20, 2 at 3.45 and 2 at 3.55 Å) and 4 Al (2 at 3.48 and 2 at 3.52 Å)", "Au": "3 Zn (1 at 2.56 and 2 at 2.64 Å), 2 Al at 2.58 Å and 4 Ca at 3.20 Å", "Zn1": "2 Zn at 2.53 Å, 1 Au at 2.56 Å, 2 Al at 2.59 Å and 4 Ca at 3.20 Å", "Zn2": "2 Zn at 2.53 Å, 2 Au at 2.64 Å, 4 Al at 2.93 Å and 4 Ca (2 at 3.45 and 2 at 3.55 Å) [distorted cuboctahedron]", "Al": "2 Au at 2.58 Å, 6 Zn (2 at 2.59 and 4 at 2.93 Å) and 4 Ca (2 at 3.48 and 2 at 3.52 Å) [distorted cuboctahedron]"}, "lowest_mixture_of_other_formulas": [{"formula": "Ca4Zn51", "space_group": "R-3", "share_of_atoms": 0.431, "formation_energy_eV_per_atom": -0.196, "structure_is_from": "the Materials Project"}, {"formula": "Ca3Au4Al4", "space_group": "Immm", "share_of_atoms": 0.345, "formation_energy_eV_per_atom": -0.736, "structure_is_from": "Alexandria"}, {"formula": "CaAuAl", "space_group": "Pnma", "share_of_atoms": 0.224, "formation_energy_eV_per_atom": -0.752, "structure_is_from": "the Materials Project"}], "energy_above_that_mixture_meV_per_atom": 48}, "structure": {"cell": {"a": 4.111, "b": 4.186, "c": 11.274}, "sites": [["Ca", "2a", 0, 0, 0], ["Au", "2a", 0, 0, 0.3868], ["Zn", "2a", 0, 0, 0.6135], ["Zn", "2b", 0, 0.5, 0.2436], ["Al", "2b", 0, 0.5, 0.7487]], "relaxed_in": "r²SCAN", "before_relaxation": {"source": "a calculated one from the Alexandria database", "space_group": "Imm2", "cell": {"a": 4.07, "b": 4.271, "c": 11.512}, "sites": [["Ca", "2a", 0, 0, 0], ["Au", "2a", 0, 0, 0.3879], ["Zn", "2a", 0, 0, 0.6124], ["Zn", "2b", 0, 0.5, 0.2481], ["Al", "2b", 0, 0.5, 0.7466]]}}, "notes_on_the_results": {"notes": ["No lower state came from starting with parallel spins."]}, "run_times": {"relaxation_and_ground_state": ["The learned potential PET-MAD, first guess at the structure, which DFT may not use (5 atoms): 13 s on 4 vCPUs (AMD EPYC).", "Our DFT code, r²SCAN single point, 5 runs (5 atoms): from 8 s (432 k-points, light settings) to 23 s (432 k-points, spin-polarised, light settings) on 4 vCPUs (AMD EPYC), summing to 77 s.", "Our DFT code, r²SCAN relaxation (5 atoms, 392 k-points, 6 steps): 21 s on 4 vCPUs (AMD EPYC).", "Our DFT code, r²SCAN relaxation (5 atoms, 864 k-points, 6 steps): 21 s on 16 vCPUs (AMD EPYC).", "Our DFT code, r²SCAN single point with band energies (5 atoms, 480 k-points, bands at 331 k-points): 30 s on 4 vCPUs (AMD EPYC).", "Our DFT code, r²SCAN single point with density of states (5 atoms, 243 k-points, 1,944-point k-mesh for the density of states): 18 s on 4 vCPUs (AMD EPYC).", "Our DFT code, r²SCAN+SOC single point with density of states (5 atoms, 243 k-points, 1,944-point k-mesh for the density of states): 30 s on 16 vCPUs (AMD EPYC).", "Together these used 24 vCPU-minutes."]}}